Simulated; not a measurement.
{"formula": "C14H12ClCuN2O4", "space_group": "C2/c", "property": "electric field gradients and quadrupole couplings", "method": {"name": "r²SCAN+rVV10", "program": "dft", "known_error": "In our tests on 74 crystals, 83 quadrupole couplings of various elements lay typically 10% from the measured ones, and within 25% four times in five, though small ones can be far off."}, "notes": ["The gradients are for atoms at rest. Vzz is the tensor's principal value of largest size. A coupling is the size of eQVzz/h, for the isotope's tabulated quadrupole moment Q (Stone, IAEA, INDC(NDS)-0833, 2021). A site's number counts its element's sites in the structure's order.", "Our tests had no ²H, and no ¹⁴N in a molecule. Where water or a CH₃, NH₃ or NH₄ group turns, a measured coupling is an average, and can be far smaller.", "The remaining notes are on the crystal's structure and ground state.", "r²SCAN binds monovalent Cu in halides too weakly against divalent Cu and the metal, by 0.3 to 0.5 eV for each Cu atom in our tests against measurement. So it makes the real CuCl, CuBr and CuI unstable, and halides with less Cu too stable.", "r²SCAN+rVV10 puts Cu's and Ag's filled d levels too high, so such a compound's gap is typically 0.6 to 1.1 eV too narrow, and can close."], "caution": "Some of these results are doubtful; see the notes after them.", "structure": {"cell": {"a": 11.123, "b": 11.442, "c": 10.784, "beta": 105.36}, "sites": [["N", "8f", 0.0996, 0.0043, 0.4138], ["H", "8f", 0.0502, 0.3965, 0.9379], ["H", "8f", 0.0532, 0.1699, 0.8766], ["H", "8f", 0.0618, 0.3859, 0.4727], ["H", "8f", 0.1516, 0.1731, 0.4691], ["H", "8f", 0.182, 0.2399, 0.0902], ["H", "8f", 0.212, 0.3827, 0.3159], ["Cu", "4e", 0, 0.0573, 0.25], ["C", "8f", 0.0237, 0.4435, 0.5336], ["C", "8f", 0.1071, 0.1096, 0.9471], ["C", "8f", 0.1629, 0.0826, 0.4998], ["C", "8f", 0.1674, 0.3899, 0.7265], ["C", "8f", 0.1787, 0.1483, 0.065], ["C", "8f", 0.237, 0.0511, 0.6196], ["C", "8f", 0.2465, 0.067, 0.1523], ["O", "8f", 0.1187, 0.4772, 0.6465], ["O", "8f", 0.1402, 0.2879, 0.7045], ["Cl", "4e", 0, 0.2589, 0.25]], "relaxed_in": "r²SCAN+rVV10", "starting_structure": "a measured one from the Crystallography Open Database"}, "values": {"sites": {"N": {"Vzz_1e21_V_per_m2": -6.63, "asymmetry": 0.29, "isotope": "14N", "quadrupole_coupling_size_MHz": 3.28, "highest_NQR_line_MHz": 2.7}, "H1": {"Vzz_1e21_V_per_m2": 2.69, "asymmetry": 0.08, "isotope": "2H", "quadrupole_coupling_size_MHz": 0.186, "highest_NQR_line_MHz": 0.143}, "H2": {"Vzz_1e21_V_per_m2": 2.76, "asymmetry": 0.1, "isotope": "2H", "quadrupole_coupling_size_MHz": 0.191, "highest_NQR_line_MHz": 0.148}, "H3": {"Vzz_1e21_V_per_m2": 2.59, "asymmetry": 0.06, "isotope": "2H", "quadrupole_coupling_size_MHz": 0.179, "highest_NQR_line_MHz": 0.137}, "H4": {"Vzz_1e21_V_per_m2": 2.75, "asymmetry": 0.06, "isotope": "2H", "quadrupole_coupling_size_MHz": 0.19, "highest_NQR_line_MHz": 0.145}, "H5": {"Vzz_1e21_V_per_m2": 2.86, "asymmetry": 0.06, "isotope": "2H", "quadrupole_coupling_size_MHz": 0.198, "highest_NQR_line_MHz": 0.151}, "H6": {"Vzz_1e21_V_per_m2": 2.74, "asymmetry": 0.06, "isotope": "2H", "quadrupole_coupling_size_MHz": 0.189, "highest_NQR_line_MHz": 0.145}, "Cu": {"Vzz_1e21_V_per_m2": 17.6, "asymmetry": 0.14, "Vzz_axis": "at 89° to its shortest bond (to N)", "isotope": "63Cu", "quadrupole_coupling_size_MHz": 93.7, "highest_NQR_line_MHz": 47.0}, "C1": {"Vzz_1e21_V_per_m2": 4.72, "asymmetry": 0.23}, "C2": {"Vzz_1e21_V_per_m2": 2.9, "asymmetry": 0.97}, "C3": {"Vzz_1e21_V_per_m2": 2.99, "asymmetry": 0.94}, "C4": {"Vzz_1e21_V_per_m2": -3.3, "asymmetry": 0.91}, "C5": {"Vzz_1e21_V_per_m2": 3.42, "asymmetry": 0.11}, "C6": {"Vzz_1e21_V_per_m2": 3.62, "asymmetry": 0.23}, "C7": {"Vzz_1e21_V_per_m2": 2.81, "asymmetry": 0.61}, "O1": {"Vzz_1e21_V_per_m2": 15.6, "asymmetry": 0.37, "isotope": "17O", "quadrupole_coupling_size_MHz": 9.63, "highest_NQR_line_MHz": 2.82}, "O2": {"Vzz_1e21_V_per_m2": -15.0, "asymmetry": 0.04, "isotope": "17O", "quadrupole_coupling_size_MHz": 9.31, "highest_NQR_line_MHz": 2.79}, "Cl": {"Vzz_1e21_V_per_m2": 6.4, "asymmetry": 0.17, "isotope": "35Cl", "quadrupole_coupling_size_MHz": 12.6, "highest_NQR_line_MHz": 6.35}}}, "ground_state": {"method": "r²SCAN+rVV10", "program": "dft", "energy_above_hull_meV_per_atom": 253, "magnetic_order": "none"}, "notes_on_the_results": {"notes": ["By Löwdin's projections, Cu's d orbitals hold 9.72 electrons, and dxy + dx²−y² − (dxz + dyz)/2 − dz² is +0.03, with z along the axis of Vzz. These counts move charge from anions to cations, so they compare only between sites with like neighbours, and to about 0.03 electron. A positive imbalance makes Vzz more positive, but uneven p orbitals, which aren't counted, often outweigh it.", "Where the asymmetry is near 1, Vzz's sign and axis say little.", "The remaining notes are on the crystal's structure and ground state.", "Its volume ends 5% smaller than in the measured structure from which it began. The calculation leaves out thermal and zero-point expansion."]}, "run_times": {"this_property": ["r²SCAN+rVV10 single point with electric field gradients (68 atoms, 75 k-points): 40 s on 16 vCPUs (AMD EPYC).", "r²SCAN+rVV10 single point (68 atoms, 75 k-points): 48 s on 16 vCPUs (AMD EPYC).", "Together these used 23 vCPU-minutes."]}}